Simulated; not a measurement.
{"formula": "C2H4CuN8O2", "space_group": "P-1", "property": "relaxed structure and formation energy", "method": {"name": "r²SCAN+rVV10", "program": "dft", "known_error": "On molecular and organic crystals with hydrogen in our tests, none with a Hubbard U, it put 14 formation energies 0.1 eV per atom below their measured enthalpies, and made volumes 5% too small, on average. Its competing phases and elements may have used one too. Put on one zero, their energies agreed within 0.13 meV per atom in nine of ten, but about one magnetic run in fifty ended in another state."}, "notes": ["The hull is built from a list of measured and predicted phases of these elements, in the same method. Most of those were relaxed by a learned potential and then loosely by DFT, which in a few left the potential's cell as it was.", "In our tests the cohesive energies of 22 transition metals missed by 0.4 eV per atom on average, and a compound carries its elements' errors in proportion.", "The formation energy leaves out zero-point energy, which matters with so much hydrogen.", "An organic compound can lie far above the hull and still keep, since its bonds change only over high barriers.", "The groups are judged by their atoms' distances, and leave out bonds to metals.", "A label such as C1 counts that element's sites, in the structure's order.", "The formation energy is relative to fcc Cu, graphite, O₂ molecules, N₂ molecules and H₂ molecules.", "Our list of phases has no other structure of this formula, so none was compared.", "r²SCAN binds monovalent Cu in oxides too weakly against divalent Cu and the metal, by about 0.1 eV for each Cu atom in our test against measurement. So it makes Cu₂O unstable against CuO and Cu, though the real one is stable.", "Without a U, the gap in r²SCAN+rVV10 of a compound with moments on an open d shell can be several times too narrow.", "r²SCAN+rVV10 can choose the wrong magnetic order, or give one to a crystal that really has none."], "caution": "Some of these results are doubtful; see the notes after them.", "structure": {"cell": {"a": 7.23, "b": 7.407, "c": 7.354, "alpha": 119.35, "beta": 107.62, "gamma": 91.53}, "sites": [["Cu", "2i", 0.1827, 0.4511, 0.2217], ["C", "2i", 0.4014, 0.2424, 0.6339], ["C", "2i", 0.439, 0.7373, 0.1786], ["O", "2i", 0.1816, 0.1956, 0.9477], ["O", "2i", 0.1733, 0.7096, 0.4812], ["N", "2i", 0.1511, 0.1209, 0.3361], ["N", "2i", 0.1504, 0.6421, 0.9325], ["N", "2i", 0.2411, 0.3075, 0.3925], ["N", "2i", 0.2494, 0.0762, 0.4875], ["N", "2i", 0.2567, 0.6238, 0.103], ["N", "2i", 0.2634, 0.7617, 0.9069], ["N", "2i", 0.3992, 0.3888, 0.5786], ["N", "2i", 0.4462, 0.8246, 0.0595], ["H", "2i", 0.0731, 0.0694, 0.8686], ["H", "2i", 0.1992, 0.8462, 0.4889], ["H", "2i", 0.2164, 0.7324, 0.6328], ["H", "2i", 0.3101, 0.1523, -0.0441]], "relaxed_in": "r²SCAN+rVV10", "before_relaxation": {"source": "a measured one from the Crystallography Open Database", "space_group": "P-1", "cell": {"a": 7.414, "b": 7.489, "c": 7.539, "alpha": 118.93, "beta": 109.3, "gamma": 92.47}, "sites": [["Cu", "2i", 0.1901, 0.4541, 0.2303], ["C", "2i", 0.4023, 0.2468, 0.6397], ["C", "2i", 0.4337, 0.7339, 0.1743], ["O", "2i", 0.1943, 0.1992, 0.9705], ["O", "2i", 0.1963, 0.7125, 0.4885], ["N", "2i", 0.1444, 0.1304, 0.3473], ["N", "2i", 0.144, 0.6418, 0.9385], ["N", "2i", 0.2413, 0.3126, 0.4018], ["N", "2i", 0.2427, 0.0828, 0.4972], ["N", "2i", 0.2509, 0.6252, 0.1062], ["N", "2i", 0.2534, 0.7514, 0.9032], ["N", "2i", 0.4063, 0.3913, 0.5839], ["N", "2i", 0.441, 0.8137, 0.0532], ["H", "2i", 0.101, 0.079, 0.897], ["H", "2i", 0.208, 0.833, 0.491], ["H", "2i", 0.22, 0.711, 0.612], ["H", "2i", 0.309, 0.164, 0.006]]}}, "values": {"formation_energy_eV_per_atom": -0.141, "energy_above_hull_meV_per_atom": 280, "cohesive_energy_eV_per_atom": 4.43, "band_gap_eV": 1.58, "gap_is_direct": false, "least_direct_gap_eV": 1.64, "density_g_per_cm3": 2.45, "volume_Å3_per_atom": 9.41, "magnetic_order": "ferromagnetic", "kind_of_order_is_decided_in_this_method": false, "net_moment_μB_per_formula_unit": 1.0, "covalent_groups_of_non_metals_per_formula_unit": {"C2N8": 1, "H2O": 2}, "dimensions_of_bonding": 1, "is_polar": false, "nearest_neighbours_Å": {"O–H": 0.98, "N–N": 1.31, "C–N": 1.33, "Cu–O": 1.95}, "neighbours": {"Cu": "2 O at 1.95 and 1.97 Å and 3 N (1 at 1.97, 1 at 2.01 and 1 at 2.25 Å) [2 more N at 2.85 to 2.88 Å]", "C1 and C2": "2 N at 1.33 to 1.34 Å and 1 C at 1.44 Å", "O1 and O2": "2 H at 0.98 to 1.00 Å (110° apart) and 1 Cu at 1.95 to 1.97 Å", "N1 and N6": "2 N at 1.31 to 1.33 Å (108 to 110° apart)", "N2": "2 N at 1.31 and 1.33 Å (109° apart) and 1 Cu at 2.25 Å", "N3": "2 N at 1.32 Å (111° apart) and 1 Cu at 1.97 Å", "N4, N7 and N8": "1 N at 1.32 to 1.33 Å and 1 C at 1.33 to 1.34 Å (N–N–C 104 to 105°)", "N5": "1 N at 1.33 Å, 1 C at 1.34 Å (N–N–C 105°) and 1 Cu at 2.01 Å", "H1, H3 and H4": "1 O at 0.98 to 0.99 Å, facing 1 N at 1.79 to 1.84 Å (O–H···N 151 to 173°)", "H2": "1 O at 1.00 Å, facing 1 N at 1.74 Å (O–H···N 176°)"}, "shortest_distances_of_other_pairs_Å": {"Cu–Cu": 3.92}, "lowest_mixture_of_other_formulas": [{"formula": "N2", "space_group": "P4_2/mnm", "share_of_atoms": 0.412, "formation_energy_eV_per_atom": -0.047, "structure_is_from": "the Materials Project"}, {"formula": "NH4HCO3", "space_group": "Pccn", "share_of_atoms": 0.294, "formation_energy_eV_per_atom": -0.965, "structure_is_from": "the Materials Project"}, {"formula": "NH4CH2O2N", "space_group": "Ibam", "share_of_atoms": 0.162, "formation_energy_eV_per_atom": -0.731, "structure_is_from": "the Materials Project"}, {"formula": "C", "share_of_atoms": 0.073}, {"formula": "Cu", "share_of_atoms": 0.059}], "energy_above_that_mixture_meV_per_atom": 280}, "measured": ["Measured at 173 K: a = 7.414 Å, b = 7.489 Å, c = 7.539 Å, α = 118.93°, β = 109.30° and γ = 92.47° (Joas et al., Crystals, 2012; COD 1508390). The relaxed volume is 4.6% smaller. In the measured cell, the relaxed fractional coordinates put every atom but H within 0.16 Å of its measured place, and every H within 0.35 Å. A measured place of H is often rough, above all where it was found with X-rays, which hardly see H and put it too near the atom that it is bonded to.", "Measured: volume 9.86 Å³/atom (173 K, diffraction)."], "notes_on_the_results": {"notes": ["DFT reaches this structure both by itself and after a learned potential has taken the relaxation's first steps. No distortion of lower symmetry was looked for, except any that an order of spins or orbitals brings, so the crystal may be unstable against one.", "Another state ties with parallel spins, which are shown by convention.", "The lowest orders that were compared lie within 1 meV per magnetic atom of each other, so in this method the crystal would order only below about 10 K, if at all, unless other pairs of spins couple more strongly.", "The strongest bonds, judged by their lengths, form chains, and the shortest contact between those is N–H at 1.74 Å. Between atoms other than H it is O–N at 2.71 Å.", "The relaxed crystal is itself among the listed phases, and the Materials Project or the COD lists a sample in its space group.", "The magnetic order is undecided, since the lowest states are too close to rank with confidence.", "The gap depends on the order: in r²SCAN+rVV10 and on the same k-points, another state, with opposed spins and no net moment, has a gap that is 0.09 eV wider.", "The band gap is indirect, from Γ to a point near k = (0.28, −0.46, 0.43). Both edges of the gap belong to the minority spin. The least direct gap within one spin lies at a point near k = (0.3, 0.5, −0.5). Here k is in the reciprocal axes of the conventional cell."]}, "run_times": {"relaxation_and_ground_state": ["The learned potential PET-MAD, first guess at the structure, which DFT may not use (34 atoms): 17 s on 4 vCPUs (AMD EPYC).", "r²SCAN+rVV10 single point, 23 runs: from 5 s (34 atoms, 3×3×3 k-mesh, light settings) to 17 s (34 atoms, 24 k-points, spin-polarised, light settings) on 16 vCPUs, summing to 4.4 min.", "r²SCAN+rVV10 relaxation, 5 runs (spin-polarised): from 26 s (34 atoms, 3×3×3 k-mesh, 10 steps) to 87 s (68 atoms, 72 k-points, 2 steps) on 16 vCPUs (AMD EPYC), summing to 3.9 min.", "r²SCAN+rVV10 single point with band energies, 3 runs (34 atoms, 144 k-points, spin-polarised): from 32 s (bands at 15 k-points) to 1.7 min (bands at 127 k-points) on 16 vCPUs, summing to 2.9 min.", "Together these used 3.0 vCPU-hours."]}}